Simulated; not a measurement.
{"formula": "Ba3Cr2NpO9", "space_group": "P-3m1", "property": "relaxed structure and formation energy", "method": {"name": "r²SCAN+U (U = 1 eV on Cr and 1 eV on Np)", "program": "dft", "known_error": "On 18 oxides and halides of Np and Pu in our tests, each left out of the fit of its elements' energies, it missed measured formation enthalpies by 0.04 eV per atom on average, but, partly against estimated enthalpies, it put some halides 0.05 to 0.27 too low."}, "notes": ["A learned potential took the relaxation's first steps, and DFT finished it. No distortion of lower symmetry was looked for, except any that an order of spins or orbitals brings, so the crystal may be unstable against one.", "The values with spin–orbit coupling rest on a further run, with no atom moved and the spins started along c. All the others leave it out.", "The hull is built from a list of measured and predicted phases of these elements, in the same method. Most of those were relaxed by a learned potential and then loosely by DFT, which in a few left the potential's cell as it was.", "The energies of the metals with a U, and of O₂, F₂ and Cl₂, each have a shift that is fitted to measured formation enthalpies.", "A label such as Ba1 counts that element's sites, in the structure's order.", "The formation energy is relative to bcc Ba, Cr's fitted energy, Np's fitted energy and O₂'s fitted energy.", "Our list of phases has no other structure of this formula, so none was compared.", "The moments on neptunium are the spins alone, without the orbital moment, which opposes the spin and is usually as large or larger. The real moments on neptunium, and their order, may be quite different, or they may vanish.", "Neptunium has no stable isotope, so this crystal is radioactive.", "Its gap is called direct or indirect in the zone of the magnetic cell, which is twice as large as the crystal's primitive cell and folds its bands.", "The formation energy isn't corrected for spin–orbit coupling.", "In our tests on oxides, the gap in r²SCAN with a U missed measured ones by 0.5 eV on average, and was about as often too wide as too narrow.", "With spin–orbit coupling a gap in r²SCAN+U is usually too narrow, so it needn't be nearer the real one than the gap without.", "r²SCAN+U can choose the wrong magnetic order, or give one to a crystal that really has none."], "caution": "Some of these results are doubtful; see the notes after them.", "structure": {"cell": {"a": 5.752, "c": 7.121}, "sites": [["Ba", "1a", 0, 0, 0], ["Ba", "2d", "1/3", "2/3", 0.3093], ["Cr", "2d", "1/3", "2/3", 0.8478], ["Np", "1b", 0, 0, 0.5], ["O", "3e", 0.5, 0, 0], ["O", "6i", 0.1683, 0.8317, 0.6697]], "relaxed_in": "r²SCAN+U (U = 1 eV on Cr and 1 eV on Np)", "before_relaxation": {"source": "a calculated one from the Alexandria database", "space_group": "P-3m1", "cell": {"a": 5.837, "c": 7.22}, "sites": [["Ba", "1a", 0, 0, 0], ["Ba", "2d", "1/3", "2/3", 0.3071], ["Cr", "2d", "1/3", "2/3", 0.8444], ["Np", "1b", 0, 0, 0.5], ["O", "3e", 0.5, 0, 0], ["O", "6i", 0.1672, 0.8328, 0.6678]]}}, "values": {"formation_energy_eV_per_atom": -2.952, "energy_above_hull_meV_per_atom": 0, "band_gap_eV": 1.66, "gap_is_direct": true, "least_direct_gap_eV": 1.66, "density_g_per_cm3": 7.3, "volume_Å3_per_atom": 13.6, "magnetic_order": "antiferromagnetic", "kind_of_order_is_decided_in_this_method": true, "net_moment_μB_per_formula_unit": 0.0, "band_gap_with_spin_orbit_eV": 1.45, "dimensions_of_bonding": 3, "is_polar": false, "nearest_neighbours_Å": {"Cr–O": 1.98, "Np–O": 2.07, "Ba–O": 2.76}, "neighbours": {"Ba1": "12 O (6 at 2.88 and 6 at 2.89 Å) [BaO₁₂ cuboctahedron]", "Ba2": "12 O (3 at 2.76, 6 at 2.88 and 3 at 3.05 Å) [BaO₁₂ cuboctahedron]", "Cr": "6 O (3 at 1.98 and 3 at 2.08 Å) [CrO₆ octahedron, angles 87 to 93°]", "Np": "6 O at 2.07 Å [NpO₆ octahedron]", "O1": "2 Cr at 1.98 Å (180° apart) and 4 Ba (2 at 2.76 and 2 at 2.88 Å)", "O2": "1 Np at 2.07 Å, 1 Cr at 2.08 Å and 4 Ba (2 at 2.88, 1 at 2.89 and 1 at 3.05 Å)"}, "shortest_distances_of_other_pairs_Å": {"Ba–Cr": 3.29, "Ba–Np": 3.56, "Cr–Cr": 3.97, "Ba–Ba": 3.98}, "lowest_mixture_of_other_formulas": [{"formula": "Ba2CrNpO6", "space_group": "Fm-3m", "share_of_atoms": 0.667, "formation_energy_eV_per_atom": -3.097, "structure_is_by_analogy": true}, {"formula": "Ba3Cr2O8", "space_group": "C2", "share_of_atoms": 0.217, "formation_energy_eV_per_atom": -2.686, "structure_is_from": "the Materials Project"}, {"formula": "BaCr2O4", "space_group": "Pmmn", "share_of_atoms": 0.117, "formation_energy_eV_per_atom": -2.611, "structure_is_from": "the Materials Project"}], "energy_above_that_mixture_meV_per_atom": 0}, "notes_on_the_results": {"notes": ["Through its 12 O, Ba1 shares faces with 6 Ba, 6 Cr and 2 Np, and corners with 12 Ba. Through its 12 O, Ba2 shares faces with 6 Ba, 5 Cr and 3 Np, and corners with 12 Ba. Through its 6 O, Cr shares faces with 8 Ba, and corners with 3 Cr (Cr–O–Cr 180°) and 3 Np. Through its 6 O, Np shares faces with 8 Ba, and corners with 6 Cr.", "Occupations of the d and f shells' natural orbitals, out of 1 for each spin, with U = 1 eV on Cr and 1 eV on Np: Cr, majority 0.98 × 3, 0.30 × 2 and minority 0.22 × 2, 0.12 × 2, 0.11; Np, majority 1.00, 0.35, 0.34 × 2, 0.15 × 2, 0.14 and minority 0.26 × 2, 0.24, 0.16 × 3, 0.00. These 5f orbitals are found without spin–orbit coupling, which would mix them, so the real states are combinations of them.", "The electrons with a U may settle in several states, and this is the lowest that a search found in this cell."]}, "run_times": {"relaxation_and_ground_state": ["The learned potential PET-OMat, first guess at the structure, which DFT may not use (15 atoms): 11 s on 4 vCPUs (AMD EPYC).", "r²SCAN+U single point, 15 runs: from 10 s (15 atoms, 36 k-points, spin-polarised, light settings) to 79 s (30 atoms, 18 k-points, spin-polarised, light settings) on 4 vCPUs, summing to 10 min.", "r²SCAN+U single point, 6 runs (spin-polarised): from 18 s (15 atoms, 243 k-points) to 55 s (30 atoms, 144 k-points) on 16 vCPUs (Intel Xeon), summing to 3.3 min.", "r²SCAN+U search for the lowest filling of the orbitals, 2 runs (spin-polarised, light settings): 18 s (30 atoms, 9 k-points) and 1.8 min (15 atoms, 18 k-points) on 4 vCPUs (Intel Xeon).", "r²SCAN+U relaxation, 3 runs (spin-polarised): from 47 s (15 atoms, 4×4×4 k-mesh, 9 steps) to 91 s (30 atoms, 36 k-points, 7 steps) on 16 vCPUs (Intel Xeon), summing to 3.2 min.", "r²SCAN+U single point with band energies, 3 runs (30 atoms, spin-polarised): from 30 s (36 k-points, bands at 6 k-points) to 90 s (144 k-points, bands at 33 k-points) on 16 vCPUs (Intel Xeon), summing to 3.0 min.", "r²SCAN+U+SOC single point with band energies, 2 runs (30 atoms, 36 k-points): 1.8 min (bands at 6 k-points) and 36 min (with a search for the band edges over many further k-points) on 16 vCPUs.", "Together these used 13 vCPU-hours."]}}